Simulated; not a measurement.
{"formula": "ZnMn2GeO6", "space_group": "R3", "property": "Bader charges", "method": {"name": "r²SCAN+U (U = 1.7 eV on Mn), with Bader's analysis of the density", "program": "our DFT code", "known_error": "In our tests on over 100 crystals, our DFT code's and VASP's mean charges of an element differed by 0.01 e in the median, and by about 0.3 e at most, in perchlorates, where our DFT code's match a calculation with all the electrons."}, "notes": ["Sites are numbered by element in the order of the structure's list, and are given only where an element's atoms differ by 0.05 e or more.", "A Bader charge is not an oxidation state: in a salt it's usually smaller, and in an alloy it also counts how the atoms share the space.", "Our own script averages the atoms' charges, and gives any maximum of the density on a bond between two like atoms of a non-metal or metalloid to those atoms.", "The remaining notes are on the crystal's structure and ground state.", "In our tests on oxides, the gap in r²SCAN with a U missed measured ones by 0.5 eV on average, and was about as often too wide as too narrow.", "r²SCAN+U can choose the wrong magnetic order, or give one to a crystal that really has none."], "structure": {"cell": {"a": 5.006, "c": 14.034}, "sites": [["Zn", "3a", 0, 0, 0], ["Mn", "3a", 0, 0, 0.2114], ["Mn", "3a", 0, 0, 0.7312], ["Ge", "3a", 0, 0, 0.5273], ["O", "9b", 0.0116, 0.3789, 0.7954], ["O", "9b", 0.043, 0.6917, 0.2806]], "relaxed_in": "r²SCAN+U (U = 1.7 eV on Mn)", "starting_structure": "a calculated one from the Alexandria database"}, "values": {"mean_charges_e": {"Zn": 1.37, "Mn": 1.8, "Ge": 2.51, "O": -1.25}, "charges_of_unlike_sites_e": {"Mn1": 1.99, "Mn2": 1.61}, "mean_basin_volumes_Å3": {"Zn": 9.3, "Mn": 8.1, "Ge": 6.2, "O": 11.6}}, "ground_state": {"method": "r²SCAN+U", "program": "our DFT code", "energy_above_hull_meV_per_atom": 43, "magnetic_order": "ferromagnetic"}, "notes_on_the_results": {"notes": ["The remaining notes are on the crystal's structure and ground state.", "The gap depends on the magnetic order: on the k-points of the final runs in r²SCAN+U, an order with opposed spins at +0.6 meV per Mn has a gap about 0.4 eV wider than the given order's."]}, "run_times": {"this_property": ["Our DFT code, r²SCAN+U single point with Bader charges (10 atoms, 8×8×8 k-mesh, spin-polarised): 29 s on 16 vCPUs (AMD EPYC)."]}}